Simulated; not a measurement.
{"material": "amorphous Al₀.₆Ga₀.₄O₁.₅ on SiGe₃", "family": "amorphous insulators on silicon, germanium and other cubic channels", "design": {"channel": "SiGe3", "host": "Al", "guest": "Ga", "share": 0.4, "nitrogen": 0}, "what": "one cell of amorphous Al₀.₆Ga₀.₄O₁.₅", "formula": "Al30Ga20O75", "method": "Quenched from the melt with the learned potential PET-MAD, which also gave the vibrations, and relaxed with its cell in r²SCAN (our DFT code). The gap with vibrations is from one snapshot, so its difference from the gap at rest is noisy. A gap is at Γ. It passes over one filled level for every 20 anions, and up to as many empty ones that are spread over fewer than ten atoms. The optical permittivity is from r²SCAN in VASP.", "check_against_measurements": {"summary": "This method failed its check, against internal photoemission from one group on 12 channels and photoemission from seven groups on silicon. Between channels, a change in the insulator's conduction edge over the channel's valence edge was 0.68 eV off (root mean square), where 0.5 was allowed and predicting no change gives 0.70. A change of insulator was 0.69 eV off for electrons, against 0.64, and 0.87 for holes, against 0.92. Without silica, both were about twice as far off as predicting no change. Against internal photoemission, the conduction edges of insulators other than silica lay 0.5 eV too low on silicon, on average, and 0.5 eV too high on germanium. Barriers for holes were 0.7 eV too high on average, and Al₂O₃'s and HfO₂'s on silicon 0.9 to 2.3 eV too high. Nine of the alloy channels weren't compared, SiGe among them. The channel's gap, which the barrier for electrons subtracts, is unchecked, as are the density, the permittivity and the bonds.", "properties": {}}, "caveats": ["By our own rule, a cell is partly crystallised if its cations' strongest Bragg peak is over half a perfect crystal's. Glassy ones have 0.15 to 0.4 of it, and some lie between.", "The hybrid's gaps of these glasses can miss those of real films by about 2 eV either way. Silica's is 9.9 eV against a measured 8.9 (Afanas'ev and Stesmans, 2000)."], "quench_ps": 14.4, "partly_crystallised": false, "density_g_cm3": 3.704, "optical_permittivity_zz": 2.898, "gap_ev": {"r2scan": 3.49, "hse06": 4.629, "dielectric_dependent_pbe0": 6.339, "dielectric_dependent_pbe0_with_vibrations": 6.043}, "cations": {"Al": {"anions_around": 4.267, "median_bond_angstrom": 1.787}, "Ga": {"anions_around": 4.5, "median_bond_angstrom": 1.886}}, "largest_force_left_ev_angstrom": 0.017, "structure_from_learned_potential": {"lattice_angstrom": [[11.533, 0.0, 0.0], [0.0, 11.533, 0.0], [0.0, 0.0, 11.533]], "sites_fractional": [["Ga", 0.38, 0.8702, 0.9499], ["O", 0.8302, 0.2928, 0.6086], ["O", 0.2674, 0.4122, 0.422], ["O", 0.0451, 0.822, 0.0547], ["O", 0.2664, 0.5577, 0.2157], ["O", 0.3762, 0.1673, 0.5022], ["O", 0.6707, 0.8288, 0.2118], ["Ga", 0.8479, 0.593, 0.343], ["O", 0.7336, 0.5842, 0.8272], ["O", 0.6497, 0.6727, 0.0404], ["O", 0.6339, 0.101, 0.9035], ["O", 0.3871, 0.2768, 0.7275], ["O", 0.3, 0.6471, 0.4253], ["O", 0.4011, 0.3022, 0.9835], ["Al", 0.7628, 0.6076, 0.9716], ["O", 0.8816, 0.7004, 0.9686], ["Al", 0.0124, 0.8176, 0.3216], ["Al", 0.1389, 0.18, 0.2117], ["Ga", 0.1411, 0.417, 0.5268], ["Ga", 0.3543, 0.9297, 0.6129], ["O", 0.7452, 0.0607, 0.26], ["Ga", 0.7704, 0.0026, 0.8455], ["Ga", 0.505, 0.4105, 0.0659], ["Al", 0.6307, 0.4334, 0.3312], ["Ga", 0.5358, 0.1816, 0.4614], ["Ga", 0.6146, 0.8786, 0.5433], ["Al", 0.1612, 0.7825, 0.9605], ["O", 0.5663, 0.3063, 0.5764], ["O", 0.6739, 0.488, 0.6521], ["Al", 0.9858, 0.4557, 0.9806], ["Al", 0.386, 0.7811, 0.4236], ["Al", 0.8938, 0.0901, 0.3003], ["O", 0.2214, 0.9128, 0.9132], ["O", 0.0164, 0.3522, 0.4384], ["Ga", 0.5958, 0.7158, 0.2943], ["Ga", 0.6588, 0.4422, 0.8225], ["Al", 0.9368, 0.7578, 0.8334], ["O", 0.872, 0.1424, 0.4433], ["O", 0.3481, 0.93, 0.4437], ["O", 0.0685, 0.5484, 0.3555], ["Ga", 0.2867, 0.1859, 0.634], ["O", 0.4315, 0.552, 0.0212], ["Al", 0.3457, 0.0712, 0.3807], ["O", 0.2241, 0.4174, 0.8374], ["Ga", 0.6171, 0.1584, 0.2315], ["O", 0.616, 0.2709, 0.3456], ["Al", 0.8805, 0.296, 0.4657], ["O", 0.5197, 0.9073, 0.0324], ["O", 0.2382, 0.1472, 0.0919], ["O", 0.8399, 0.1326, 0.9235], ["Ga", 0.3688, 0.6503, 0.1348], ["Al", 0.9743, 0.6886, 0.0971], ["O", 0.7811, 0.8901, 0.5285], ["Al", 0.5197, 0.0538, 0.986], ["Al", 0.2167, 0.0697, 0.9485], ["O", 0.883, 0.4479, 0.2495], ["O", 0.5009, 0.4867, 0.3783], ["O", 0.4007, 0.335, 0.1936], ["O", 0.4981, 0.4874, 0.8021], ["Al", 0.7082, 0.2296, 0.9536], ["O", 0.8135, 0.9202, 0.0633], ["O", 0.6204, 0.3677, 0.9626], ["Al", 0.572, 0.8182, 0.7671], ["Al", 0.848, 0.22, 0.7428], ["O", 0.0848, 0.7074, 0.8474], ["O", 0.9898, 0.1701, 0.2263], ["O", 0.6377, 0.7434, 0.6536], ["O", 0.9244, 0.9389, 0.2795], ["Al", 0.4209, 0.6047, 0.8721], ["Al", 0.0268, 0.4163, 0.2932], ["O", 0.8309, 0.6414, 0.4988], ["O", 0.4858, 0.0954, 0.3236], ["O", 0.4655, 0.7558, 0.8569], ["O", 0.3421, 0.771, 0.5907], ["O", 0.1472, 0.7742, 0.2731], ["Ga", 0.7756, 0.3886, 0.1354], ["O", 0.9172, 0.9086, 0.8557], ["O", 0.2968, 0.7434, 0.0255], ["Al", 0.9819, 0.1844, 0.9438], ["O", 0.6799, 0.8698, 0.8636], ["Ga", 0.7819, 0.0511, 0.5452], ["O", 0.1395, 0.3383, 0.2245], ["O", 0.0172, 0.46, 0.8258], ["Ga", 0.4677, 0.4005, 0.667], ["O", 0.8325, 0.4784, 0.0159], ["O", 0.378, 0.0463, 0.9364], ["O", 0.006, 0.3117, 0.0143], ["Ga", 0.143, 0.5576, 0.793], ["O", 0.5145, 0.1448, 0.1068], ["Al", 0.7028, 0.3708, 0.5692], ["O", 0.7471, 0.3045, 0.8164], ["O", 0.0515, 0.5649, 0.0643], ["Al", 0.8883, 0.7758, 0.5469], ["O", 0.4392, 0.7269, 0.2547], ["O", 0.8834, 0.7245, 0.6952], ["Al", 0.3762, 0.2117, 0.1046], ["O", 0.5426, 0.7872, 0.4343], ["O", 0.7634, 0.3984, 0.432], ["O", 0.2205, 0.1176, 0.319], ["O", 0.2642, 0.0371, 0.6766], ["O", 0.2029, 0.2004, 0.8601], ["O", 0.5101, 0.9215, 0.6685], ["O", 0.7394, 0.2368, 0.109], ["O", 0.6905, 0.5903, 0.3153], ["Al", 0.2934, 0.6344, 0.6331], ["Al", 0.1088, 0.3194, 0.7881], ["O", 0.9901, 0.2243, 0.7916], ["Al", 0.9568, 0.9391, 0.001], ["Al", 0.3784, 0.5148, 0.4458], ["O", 0.393, 0.5207, 0.5951], ["Al", 0.1831, 0.6387, 0.3197], ["O", 0.9161, 0.7091, 0.242], ["O", 0.6273, 0.0541, 0.5124], ["O", 0.6257, 0.433, 0.1766], ["Ga", 0.7482, 0.6296, 0.6644], ["O", 0.8028, 0.0776, 0.7014], ["O", 0.157, 0.5524, 0.6218], ["Ga", 0.6609, 0.8278, 0.0333], ["Ga", 0.2782, 0.4037, 0.2586], ["Al", 0.7855, 0.921, 0.2132], ["O", 0.0064, 0.8131, 0.4695], ["O", 0.1613, 0.2979, 0.6364], ["Al", 0.3192, 0.303, 0.8617], ["O", 0.0553, 0.0578, 0.9891], ["O", 0.2933, 0.6289, 0.7884]]}, "structure_after_r2scan": {"lattice_angstrom": [[11.674, 0.384, 0.021], [0.384, 11.265, 0.234], [0.021, 0.234, 11.622]], "sites_fractional": [["Ga", 0.3774, 0.8718, 0.953], ["O", 0.839, 0.2873, 0.6076], ["O", 0.275, 0.4048, 0.4372], ["O", 0.0405, 0.8215, 0.049], ["O", 0.2769, 0.5455, 0.2294], ["O", 0.378, 0.1664, 0.5163], ["O", 0.6684, 0.8425, 0.214], ["Ga", 0.8277, 0.5968, 0.3327], ["O", 0.7284, 0.5869, 0.8287], ["O", 0.6638, 0.6778, 0.0465], ["O", 0.6204, 0.1088, 0.9268], ["O", 0.3832, 0.2706, 0.7339], ["O", 0.301, 0.652, 0.4257], ["O", 0.4093, 0.269, 0.9893], ["Al", 0.7691, 0.6101, 0.9675], ["O", 0.8878, 0.6957, 0.9584], ["Al", 0.0063, 0.8116, 0.3142], ["Al", 0.0999, 0.233, 0.1468], ["Ga", 0.1353, 0.4365, 0.525], ["Ga", 0.337, 0.9352, 0.6074], ["O", 0.7456, 0.0759, 0.2424], ["Ga", 0.7781, 0.9858, 0.8229], ["Ga", 0.5058, 0.3928, 0.0635], ["Al", 0.6275, 0.4158, 0.3305], ["Ga", 0.5373, 0.1798, 0.4954], ["Ga", 0.6067, 0.8868, 0.5344], ["Al", 0.1616, 0.7823, 0.9616], ["O", 0.571, 0.3086, 0.5918], ["O", 0.6826, 0.4948, 0.6491], ["Al", 0.0, 0.4634, 0.9868], ["Al", 0.3782, 0.7878, 0.4246], ["Al", 0.8916, 0.0962, 0.289], ["O", 0.2116, 0.9178, 0.9159], ["O", 0.0153, 0.3494, 0.4451], ["Ga", 0.5858, 0.7282, 0.2886], ["Ga", 0.6582, 0.4456, 0.8189], ["Al", 0.9456, 0.7487, 0.8243], ["O", 0.8715, 0.1366, 0.4338], ["O", 0.3215, 0.94, 0.4353], ["O", 0.0865, 0.5436, 0.381], ["Ga", 0.2766, 0.1939, 0.6427], ["O", 0.4416, 0.5484, 0.0221], ["Al", 0.3624, 0.082, 0.3879], ["O", 0.2258, 0.4119, 0.8537], ["Ga", 0.5928, 0.1289, 0.2654], ["O", 0.5931, 0.2552, 0.3614], ["Al", 0.8836, 0.29, 0.4647], ["O", 0.5163, 0.9064, 0.0292], ["O", 0.2226, 0.1561, 0.0866], ["O", 0.8328, 0.1174, 0.8909], ["Ga", 0.3699, 0.638, 0.1405], ["Al", 0.9723, 0.6907, 0.0937], ["O", 0.7783, 0.8818, 0.5068], ["Al", 0.5031, 0.0652, 0.9992], ["Al", 0.2032, 0.0719, 0.9538], ["O", 0.8889, 0.4535, 0.2546], ["O", 0.4991, 0.481, 0.3723], ["O", 0.4072, 0.3467, 0.1812], ["O", 0.5001, 0.4868, 0.8021], ["Al", 0.7075, 0.2253, 0.9396], ["O", 0.8105, 0.9194, 0.0547], ["O", 0.6281, 0.3679, 0.9661], ["Al", 0.5632, 0.829, 0.7617], ["Al", 0.8512, 0.2088, 0.7435], ["O", 0.0938, 0.7088, 0.8476], ["O", 0.9858, 0.1879, 0.2297], ["O", 0.6398, 0.7572, 0.6513], ["O", 0.9229, 0.9428, 0.2659], ["Al", 0.4234, 0.6078, 0.8752], ["Al", 0.0301, 0.4255, 0.3081], ["O", 0.8319, 0.634, 0.4873], ["O", 0.5096, 0.0477, 0.3716], ["O", 0.4651, 0.7598, 0.8544], ["O", 0.337, 0.7748, 0.5865], ["O", 0.1387, 0.7674, 0.2618], ["Ga", 0.7953, 0.3817, 0.1326], ["O", 0.923, 0.901, 0.8481], ["O", 0.2987, 0.7374, 0.0235], ["Al", 0.9453, 0.1999, 0.9612], ["O", 0.674, 0.8754, 0.8527], ["Ga", 0.7934, 0.0394, 0.5374], ["O", 0.1386, 0.3544, 0.2272], ["O", 0.0233, 0.4725, 0.8343], ["Ga", 0.4627, 0.3955, 0.6787], ["O", 0.8479, 0.4809, 0.0184], ["O", 0.3658, 0.0438, 0.9441], ["O", 0.0328, 0.31, 0.0235], ["Ga", 0.155, 0.5576, 0.797], ["O", 0.498, 0.12, 0.1402], ["Al", 0.7059, 0.3688, 0.5755], ["O", 0.7307, 0.2964, 0.7972], ["O", 0.06, 0.5653, 0.0722], ["Al", 0.889, 0.7641, 0.5348], ["O", 0.4329, 0.7321, 0.2479], ["O", 0.8861, 0.7181, 0.6882], ["Al", 0.3612, 0.2048, 0.1359], ["O", 0.533, 0.7927, 0.4319], ["O", 0.7528, 0.3826, 0.4295], ["O", 0.3077, 0.1869, 0.2854], ["O", 0.2388, 0.0428, 0.6658], ["O", 0.1995, 0.196, 0.853], ["O", 0.4903, 0.9277, 0.6579], ["O", 0.8183, 0.2457, 0.0484], ["O", 0.6767, 0.5883, 0.3028], ["Al", 0.2944, 0.6367, 0.6331], ["Al", 0.104, 0.3237, 0.7973], ["O", 0.9755, 0.2487, 0.8128], ["Al", 0.9508, 0.9433, 0.9906], ["Al", 0.3803, 0.5112, 0.4453], ["O", 0.3962, 0.5201, 0.5936], ["Al", 0.1905, 0.6348, 0.3214], ["O", 0.9104, 0.7101, 0.2367], ["O", 0.6376, 0.0562, 0.5485], ["O", 0.6477, 0.3889, 0.1823], ["Ga", 0.749, 0.6338, 0.6672], ["O", 0.8267, 0.0646, 0.6868], ["O", 0.1607, 0.5635, 0.6279], ["Ga", 0.6616, 0.8363, 0.0303], ["Ga", 0.2871, 0.3725, 0.2803], ["Al", 0.7849, 0.9261, 0.2039], ["O", 0.0051, 0.8066, 0.4613], ["O", 0.153, 0.3141, 0.6448], ["Al", 0.3193, 0.2853, 0.872], ["O", 0.036, 0.0684, 0.9964], ["O", 0.3004, 0.6273, 0.7871]]}, "run_times": ["r²SCAN and HSE06 on the channel's crystal in our DFT code (8 atoms): 227 s on 16 vCPUs (AMD EPYC).", "melt, quench and vibrations of the glass with PET-MAD, 6 runs (125 atoms): 2,132 to 4,314 s each on 4 vCPUs (AMD EPYC).", "r²SCAN relaxation of the glass in our DFT code, 6 runs (125 atoms): 94 to 353 s each on 16 vCPUs (AMD EPYC, Intel Xeon).", "levels of the glass in our DFT code, once with HSE06 and twice with dielectric-dependent PBE0, 6 runs (125 atoms): 272 to 484 s each on 16 vCPUs (AMD EPYC, Intel Xeon).", "melt and quench of the insulator on the channel with PET-MAD, 10 runs (254 atoms): 808 to 1,592 s each on 16 vCPUs (AMD EPYC, Intel Xeon).", "r²SCAN relaxation of the stack in our DFT code, 10 runs (254 atoms): 238 to 955 s each on 16 vCPUs (AMD EPYC, Intel Xeon)."]}